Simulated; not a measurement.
{"formula": "CsV3[BP2O8(OH)2]2·2H2O", "space_group": "C2/m", "property": "band gap and magnetic moments under pressure", "method": {"name": "r²SCAN+U (U = 1 eV on V), from cells of slightly less and more volume with the shape and atoms relaxed, at 0 K", "program": "dft", "known_error": "In our tests of r²SCAN on nine mostly stiff crystals without moments, the gap's dE/d ln V was on average 1.0 eV from the measured one and its dE/dP 7 meV per GPa, though a soft crystal's error per GPa can be many times that, and those tests say nothing of a magnet's slopes."}, "notes": ["The remaining notes are on the crystal's structure and ground state.", "In our tests on oxides, the gap in r²SCAN with a U missed measured ones by 0.5 eV on average, and was about as often too wide as too narrow.", "r²SCAN+U can choose the wrong magnetic order, or give one to a crystal that really has none."], "caution": "Some of these results are doubtful; see the notes after them.", "values": {"gap_slope_with_pressure_meV_per_GPa": 50.8, "gap_slope_with_log_volume_eV": -3.7, "least_direct_gap_slope_with_log_volume_eV": -3.76, "log_moment_slope_with_log_volume": 0.06, "hydrostatic_bulk_modulus_GPa": 72.9}, "structure": {"cell": {"a": 9.56, "b": 18.523, "c": 5.04, "beta": 110.51}, "sites": [["Cs", "2a", 0, 0, 0], ["V", "2d", 0, 0.5, 0.5], ["V", "4e", 0.25, 0.25, 0], ["H", "8j", 0.0281, 0.248, 0.2559], ["H", "8j", 0.1389, 0.459, 0.0315], ["B", "4h", 0, 0.1652, 0.5], ["P", "8j", 0.2143, 0.3605, 0.4793], ["O", "4i", 0.3492, 0, 0.0817], ["O", "8j", 0.0509, 0.2117, 0.7528], ["O", "8j", 0.117, 0.4275, 0.3742], ["O", "8j", 0.1238, 0.1174, 0.5049], ["O", "8j", 0.16, 0.2992, 0.2645], ["O", "8j", 0.2162, 0.3398, 0.7729]], "relaxed_in": "r²SCAN+U (U = 1 eV on V)", "starting_structure": "a calculated one from the Materials Project"}, "ground_state": {"method": "r²SCAN+U", "program": "dft", "energy_above_hull_meV_per_atom": 0, "band_gap_eV": 1.33, "magnetic_order": "ferromagnetic", "kind_of_order_is_decided_in_this_method": false}, "notes_on_the_results": {"notes": ["With 2% less and more volume (steps of 0.02 in ln V), and the shape and atoms relaxed, in the same magnetic order, the pressure changes by +1.50 and −1.42 GPa, which is a bulk modulus of 72.9 GPa. Each 1% of volume changes a by 0.27%, b by 0.29% and c by 0.39%, and the angles too.", "The r²SCAN+U gap changes by +71 meV when squeezed and by −77 meV when stretched, so dE/d ln V is −3.70 eV and dE/dP is 50.8 meV per GPa.", "The least direct gap changes by +73 meV when squeezed and by −78 meV when stretched, so its dE/d ln V is −3.76 eV and its dE/dP is 51.6 meV per GPa.", "The integral of the spin density's size, which is 0.16 μB per atom, changes by −0.11% when squeezed and by +0.12% when stretched, so d ln m/d ln V is 0.06. The net moment doesn't change.", "Its elastic constants didn't settle whether the structure is mechanically stable, and these results are for it with its symmetry kept.", "The remaining notes are on the crystal's structure and ground state.", "The magnetic order is undecided, since the lowest states are too close to rank with confidence.", "The gap depends on the order: in r²SCAN+U and on the same k-points, another state, with opposed spins and no net moment, has a gap that is 0.14 eV wider."]}, "run_times": {"this_property": ["r²SCAN+U relaxation in a fixed cell, 7 runs (40 atoms, 112 k-points, spin-polarised): from 63 s (2 steps) to 2.1 min (6 steps) on 16 vCPUs (AMD EPYC), summing to 12 min.", "r²SCAN+U single point with band energies, 3 runs (40 atoms, 112 k-points, spin-polarised): from 38 s to 50 s (both of those: bands at 51 k-points) on 16 vCPUs (AMD EPYC), summing to 2.1 min.", "Together these used 3.6 vCPU-hours."]}}